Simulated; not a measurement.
{"film": "amorphous In–Ga–Zn oxide (In:Ga:Zn = 2:1:3)", "defect": "one H in an oxygen vacancy", "method": "Plane-wave PAW DFT in VASP 6.6.1, with the potentials In_d, Ga_d_GW, Zn, O and H, at 450 eV, in a periodic amorphous cell of about 72 metal atoms, made self-consistent at the one k-point (¼, ¼, ¼). Each run begins with a rough one in PBEsol, which in a charged cell gives a BRMIX warning, as it starts from neutral atoms. Every run is a single point at a structure that r²SCAN relaxed in our DFT code, in a cell that a learned potential had quenched. A defect's structure is a minimum from a search about one site. It needn't be the lowest there, nor its charge the stable one. The cell has one defect for about 100 O, and a uniform background cancels any charge. Its O are matched to the perfect film's by the least movement, which also names any vacant site, and a distance from the defect is from the nearest of that site and its H. r²SCAN and LAK are meta-GGAs, and HSE06 is a screened hybrid. A quadrupole coupling, as NMR sees it, is C_Q = eQV_zz/h, where V_zz is the largest principal value in size of the electric field gradient at the nucleus, with the atoms at rest and no spin. η is that tensor's asymmetry, from 0 to 1, and near 1 the sign of C_Q means little. Q is 2.85783 for ²H, −25.58 for ¹⁷O, 772 for ¹¹⁵In, 107 for ⁷¹Ga and 122 for ⁶⁷Zn, in mb (Pyykkö, Mol. Phys. 116, 1328, 2018), the last good to 8%. The cores are frozen, so their polarisation is left out. The atoms described are any H, any hydroxyl's O, the nearest metal to any H on metal and, where electrons are trapped, the nearby metal or pair of metals whose spheres gain most s electrons in r²SCAN. Beside an H, those must also match the metals that hold the electrons in our DFT code. If that leaves no O or no metal, the most changed one is added, which is that within 4 Å whose 1s level the defect moves most, up or down. In, Ga and Zn count as bonded to O within 2.65, 2.35 and 2.5 Å, and to H within 2.45, 2.2 and 2.25, and H to O within 1.3.", "film's_making": "The film is modelled by 7 cubic, periodic and stoichiometric cells of 162 atoms, with no surface and no hydrogen of their own. A learned potential cooled each from a melt, at 10 K/ps from 1,900 to 700 K, at no pressure. 3 more of this film's cells were dropped for beginning to crystallise. r²SCAN relaxed the cells to zero pressure, though a cube keeps a shear stress of about 1 GPa, and aged them: it put a vacancy (neutral, and +2) or a proton at each O, or a hydride beside each metal atom, relaxed, undid that and relaxed again, and kept any form that was over 0.04 eV lower with no O–O or metal–metal bond. A wider search can still find lower ones. A sputtered or ALD film isn't made so, and its structure may differ.", "known_errors": "Against PySCF's r²SCAN with all electrons in 11 small molecules, the gradients at In, Ga and Zn were on average 10 to 12% too small with the usual potentials, and 2 to 4% with semicore ones, which free the next s and p shells. With either they were about 4% too small at O, and 3% too large at H. In four cells of amorphous InGaZnO₄, semicore potentials raised In's by 10%, Ga's by 9% and Zn's by 4%. No value here is corrected for that. In five defects' cells with the usual potentials, a cutoff of 600 eV or four k-points moved an element's in r²SCAN by under 1% on average. No larger cell was tried, and no second code has repeated a film.", "lab_check": "Against seven measured couplings of Zn, Ga and O in crystalline oxides and hydroxides, r²SCAN's median miss was 20%, which misses our bar of 15%, LAK's 20% and HSE06's 18%. r²SCAN's were 20 to 26% too small at three Ga, 43% at the one Zn, and up to 17% too large at three O. With semicore potentials, which we tried afterwards, its median miss was 18%. We found none at In or H, or in a film.", "series": "Quadrupole couplings: single H atoms in oxygen vacancies in amorphous In–Ga–Zn oxide (In:Ga:Zn = 2:1:3)", "cell": {"name": "cell 7, site 161", "atoms_with_no_defect": "In24 Ga12 Zn36 O90", "side_Å": 12.76, "film's_density_g/cm³": 6.06}, "charge": "−1", "hydrogen_is": "H on metal", "metals_about_the_vacant_site_in_the_perfect_film": "In2Zn2", "atoms_within_4_Å_of_the_defect_or_described_below,_by_their_numbers_in_this_cell,_xyz_in_Å": "the vacant site: -0.22 -0.41 0.23; H 161: 0.00 0.00 0.00; In 11: 0.43 -0.03 -1.85; In 9: -0.66 1.82 0.49; Zn 56: 0.24 -1.89 2.07; O 96: 0.02 2.19 -1.60; O 138: 2.42 0.91 -0.85; Zn 61: 2.35 0.81 1.19; O 150: -2.52 1.23 -0.47; Ga 24: -1.40 -0.23 2.83; O 121: 1.19 -2.01 -1.78; O 133: 1.31 2.55 1.07; O 93: -1.02 1.53 2.46; Zn 63: -3.29 -0.58 0.09; O 94: -1.41 -0.81 -2.63; O 117: 2.21 -0.99 2.10; O 100: 0.55 -3.52 0.96; O 120: -2.97 -0.89 1.99; O 75: -2.78 -2.59 -0.33; Zn 44: -2.00 -2.56 -2.13; Zn 57: 1.94 -3.27 -0.52; Zn 60: -1.37 -3.90 0.47; In 12: 1.83 3.11 -1.04; O 111: 1.35 0.40 -3.69", "about_this_form": ["A wider search in r²SCAN has since found a lower form at this site and charge.", "In r²SCAN this form's highest filled level lies over the conduction edge or within 0.3 eV of it, so in a larger cell the band may take its electrons.", "Its H is bonded as at charge +1, and metals nearby trap the two further electrons. Except in Ga-rich films with no In, such forms nearly always lie over their site's form at +1 in HSE06, even with the Fermi level at the conduction edge."], "nuclei": [{"nucleus": "²H of atom 161", "is": "an H on metal", "neighbours_(and_how_many_O_each_metal_has)": "In at 1.90 Å (5 O), In at 2.00 Å (5 O); nearest O at 2.71 and 2.72 Å", "C_Q_MHz": {"r²SCAN": 0.034, "LAK": 0.036, "HSE06": 0.036}, "η": {"r²SCAN": 0.7, "LAK": 0.69, "HSE06": 0.68}}, {"nucleus": "¹⁷O of atom 94", "is": "the most changed O within 4 Å", "neighbours_(and_how_many_O_each_metal_has)": "Zn at 1.89 Å (4 O), Zn at 1.92 Å (4 O), In at 2.15 Å (5 O)", "from_the_defect_Å": 3.09, "in_the_perfect_film": "Zn at 1.92 Å (4 O), Zn at 1.95 Å (4 O), In at 2.23 Å (6 O), Zn at 2.37 Å (5 O)", "moved_from_there_Å": 0.25, "in_the_perfect_film_in_r²SCAN": {"C_Q_MHz": 3.74, "η": 0.37}, "C_Q_MHz": {"r²SCAN": 5.15, "LAK": 4.82, "HSE06": 5.35}, "η": {"r²SCAN": 0.35, "LAK": 0.32, "HSE06": 0.39}}, {"nucleus": "¹¹⁵In of atom 11", "is": "the nearest metal to an H on metal", "neighbours": "O at 2.10, 2.11, 2.15, 2.27 and 2.41 Å; H at 1.90 Å; nearest metal In at 3.17 Å", "from_the_defect_Å": 1.9, "in_the_perfect_film": "O at 2.09, 2.12, 2.17, 2.23, 2.26 and 2.35 Å; nearest metal In at 3.21 Å", "moved_from_there_Å": 0.14, "in_the_perfect_film_in_r²SCAN": {"C_Q_MHz": 170, "η": 0.37}, "C_Q_MHz": {"r²SCAN": -150, "LAK": -151, "HSE06": -155}, "η": {"r²SCAN": 0.93, "LAK": 0.91, "HSE06": 0.93}}, {"nucleus": "⁶⁷Zn of atom 56", "is": "a metal with a share of the trapped electrons", "neighbours": "O at 2.00, 2.06 and 2.16 Å; nearest metal Ga at 2.45 Å", "from_the_defect_Å": 2.4, "in_the_perfect_film": "O at 1.98, 2.03, 2.04 and 2.09 Å; nearest metal Zn at 3.07 Å", "moved_from_there_Å": 0.45, "s_electrons_gained_in_r²SCAN": 0.13, "in_the_perfect_film_in_r²SCAN": {"C_Q_MHz": -17.6, "η": 0.74}, "C_Q_MHz": {"r²SCAN": -18.8, "LAK": -19.9, "HSE06": -20.7}, "η": {"r²SCAN": 0.61, "LAK": 0.58, "HSE06": 0.58}}, {"nucleus": "⁷¹Ga of atom 24", "is": "a metal with a share of the trapped electrons", "neighbours": "O at 1.84, 1.87 and 1.90 Å; nearest metal Zn at 2.45 Å", "from_the_defect_Å": 2.87, "in_the_perfect_film": "O at 1.82, 1.83, 1.87 and 1.88 Å; nearest metal Zn at 3.15 Å", "moved_from_there_Å": 1.37, "s_electrons_gained_in_r²SCAN": 0.1, "in_the_perfect_film_in_r²SCAN": {"C_Q_MHz": -6.4, "η": 0.53}, "C_Q_MHz": {"r²SCAN": 14.9, "LAK": 15.4, "HSE06": 15.5}, "η": {"r²SCAN": 0.87, "LAK": 0.99, "HSE06": 0.97}}], "other_atoms_within_4_Å": {"columns": "the atom (and its neighbours), its distance from the defect in Å, C_Q in MHz in the perfect film in r²SCAN, the same here in r²SCAN, LAK and HSE06, and η here in r²SCAN", "rows": ["In 9 (5 O and 1 H, was 6 O) 2.00 -158 -168 -167 -179 0.49", "O 96 (In4) 2.71 2.01 2.27 2.09 -2.40 0.99", "O 138 (In2GaZn) 2.72 -2.85 -2.82 -2.69 -2.90 0.17", "Zn 61 (4 O) 2.76 18.8 16.6 17.0 16.8 0.57", "O 150 (In3Zn) 2.84 -1.86 -2.07 -2.02 -2.11 0.81", "O 121 (InGaZn) 2.92 4.83 4.75 4.40 5.00 0.33", "O 133 (In3Zn) 3.06 2.13 2.35 2.22 2.46 0.42", "O 93 (In2Ga) 3.06 3.95 4.41 4.13 4.72 0.36", "Zn 63 (4 O, was 5 O) 3.08 -16.1 -16.5 -16.8 -17.1 0.44", "O 117 (InGaZn2) 3.12 2.72 3.10 2.97 3.22 0.25", "O 100 (Zn4) 3.28 -2.52 -2.66 -2.54 -2.65 0.06", "O 120 (Ga2Zn) 3.30 5.49 5.36 5.09 5.69 0.45", "O 75 (Zn4) 3.40 2.05 2.51 2.52 2.49 0.45", "Zn 44 (4 O) 3.65 24.2 30.8 31.2 31.1 0.09", "Zn 57 (4 O) 3.66 -25.5 -26.1 -26.3 -27.0 0.70", "Zn 60 (4 O) 3.68 13.7 -12.0 -12.2 -12.2 0.92", "In 12 (6 O) 3.75 -193 -211 -211 -222 1.00", "O 111 (InGaZn) 3.95 4.85 4.73 4.30 4.99 0.60"]}, "run_times": ["r²SCAN ground state, with core levels and field gradients, in VASP, 2 runs (162 atoms): 465 to 491 s each on 16 vCPUs (Intel Xeon).", "LAK ground state, with core levels and field gradients, in VASP (162 atoms): 404 s on 16 vCPUs (AMD EPYC).", "HSE06 ground state, with core levels and field gradients, in VASP (162 atoms): 3,132 s on 16 vCPUs (AMD EPYC)."]}